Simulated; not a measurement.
{"formula": "Ba3YIr2O9", "space_group": "P6_3/mmc", "property": "surface energy and work function", "of": {"face": "(1 0 -1 1)", "terminations": ["Ba2O6, with Ir at 0.35 Å beneath it as cut", "BaO, with Y at 0.32 Å beneath it as cut"]}, "method": {"name": "r²SCAN on a slab", "program": "dft", "known_error": "In our r²SCAN tests on four faces of Fe and Ni, work functions were 0.25 to 1.0 eV too low, and Fe's mean surface energy matched measurement; other magnets' are untested."}, "notes": ["The slab was started in the crystal's magnetic order, and no other was tried at the face.", "The surface stress is rough: in our test on one face of a metal, it went from 0.8 to 1.9 N/m with the mesh and the thickness.", "The cut breaks 24.3 Ba–O (2.90 to 3.06 Å), 4.4 Y–O (2.20 Å) and 1.1 Ir–O (1.96 Å) bonds per nm², for the two new faces together.", "The slab's two sides differ, so its energy and stress are their means, and any pair of numbers is in the order of the terminations.", "The slab is bare and stoichiometric. A learned potential (PET-OMat) chose its cut and starting positions, from which r²SCAN relaxed it, with its middle held. A reconstruction may have been missed, and no other thickness was tried.", "The values leave out spin–orbit coupling.", "The remaining notes are on the crystal's structure and ground state.", "Without a U, r²SCAN can turn an insulating oxide or halide with moments into a metal.", "r²SCAN can give a metal moments that are too large, or that the real one lacks, and can choose the wrong order."], "caution": "The crystal's structure or ground state is in some doubt; see the notes after the results.", "structure": {"cell": {"a": 5.885, "c": 14.542}, "sites": [["Ba", "2b", 0, 0, 0.25], ["Ba", "4f", "1/3", "2/3", 0.0926], ["Y", "2a", 0, 0, 0], ["Ir", "4f", "1/3", "2/3", 0.6648], ["O", "6h", 0.5086, 0.0172, 0.25], ["O", "12k", 0.1766, 0.3532, 0.5873]], "relaxed_in": "r²SCAN", "starting_structure": "a calculated one from the Materials Project", "slab": {"atoms": 90, "thickness_A": 14.4, "surface_cell": {"a": 5.89, "b": 15.69, "gamma": 79.2}}}, "values": {"mean_surface_energy_J_per_m2": 1.17, "work_function_eV": [3.76, 1.98], "mean_tensile_surface_stress_averaged_over_directions_N_per_m": 0.3, "outer_atoms_move_out_from_slab_middle_A": [{"Ba": -0.12, "O": {"least": -0.14, "greatest": 0.02}}, {"O": -0.07, "Ba": -0.28}]}, "ground_state": {"method": "r²SCAN", "program": "dft", "energy_above_hull_meV_per_atom": 0, "magnetic_order": "ferromagnetic", "kind_of_order_is_decided_in_this_method": false}, "notes_on_the_results": {"notes": ["Another cut of this face gives 1.25 J/m², as the mean of its two sides.", "The remaining notes are on the crystal's structure and ground state.", "The magnetic order is undecided, since the lowest states are too close to rank with confidence.", "Spin–orbit coupling takes the ground state's density of states at the Fermi level from 0.29 to 0.36 per eV per atom."]}, "run_times": {"this_property": ["The learned potential PET-OMat, first guess at the structure, which DFT may not use (30 atoms): 8 s on 4 vCPUs (AMD EPYC).", "The learned potential PET-OMat, screening and relaxations of candidate slabs, 4 runs: from 86 s (at most 96 atoms, 1 face) to 7.3 min (at most 162 atoms, 6 faces) on 16 vCPUs (AMD EPYC), summing to 15 min.", "r²SCAN relaxation in a fixed cell, 6 runs (spin-polarised, cell with vacuum): from 96 s (30 atoms, 49 k-points, 8 steps) to 23 min (90 atoms, 21 k-points, 10 steps) on 16 vCPUs (AMD EPYC), summing to 54 min.", "r²SCAN single point, 10 runs (spin-polarised): from 46 s (30 atoms, 500 k-points) to 19 min (90 atoms, 40 k-points, cell with vacuum) on 16 vCPUs (AMD EPYC), summing to 57 min.", "Together these used 33 vCPU-hours.", "These runs were for 6 cuts of its faces together."]}}